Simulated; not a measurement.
{"formula": "Y3Ge5", "space_group": "Fdd2", "property": "surface energy and work function", "of": {"face": "(0 3 1)", "terminations": ["half a plane of Ge, with Ge at 0.49 Å and Ge at 0.57 Å beneath it as cut", "half a plane of Ge, with Ge at 1.35 Å and Ge at 1.48 Å beneath it as cut"]}, "method": {"name": "r²SCAN on a slab", "program": "dft", "known_error": "In our r²SCAN tests, work functions were 0.2 eV too low on average and up to 0.7 (37 faces of 16 crystals), and five elements' mean surface energies within 21% of measurement; compounds' are untested."}, "notes": ["The surface stress is rough: in our test on one face of a metal, it went from 0.8 to 1.9 N/m with the mesh and the thickness.", "The cut leaves half of one plane on each side, and a face that ends in a whole plane can have very different values.", "The cut breaks 24.8 Y–Ge (2.95 to 3.47 Å) and 4.6 Ge–Ge (2.54 to 2.63 Å) bonds per nm², for the two new faces together.", "The slab's two sides differ, so its energy and stress are their means, and any pair of numbers is in the order of the terminations.", "The slab is bare and stoichiometric. A learned potential (PET-OMat) chose its cut and starting positions, from which r²SCAN relaxed it, with its middle held. A reconstruction may have been missed, and no other thickness was tried."], "caution": "Some of these results are doubtful; see the notes after them.", "structure": {"cell": {"a": 5.77, "b": 17.347, "c": 13.751}, "sites": [["Y", "8a", 0, 0, 0], ["Y", "16b", 0.0112, 0.1675, 0.5075], ["Ge", "8a", 0, 0, 0.444], ["Ge", "16b", -0.0025, 0.1627, 0.0864], ["Ge", "16b", 0.0569, 0.1845, 0.9057]], "relaxed_in": "r²SCAN", "starting_structure": "a calculated one from the Materials Project", "slab": {"atoms": 64, "thickness_A": 10.7, "surface_cell": {"a": 5.77, "b": 22.38, "gamma": 90.0}}}, "values": {"mean_surface_energy_J_per_m2": 0.85, "work_function_eV": [3.99, 3.92], "mean_tensile_surface_stress_averaged_over_directions_N_per_m": 1.3, "outer_atoms_move_out_from_slab_middle_A": [{"Ge": -0.1}, {"Ge": -1.06}]}, "ground_state": {"method": "r²SCAN", "program": "dft", "energy_above_hull_meV_per_atom": 0, "magnetic_order": "none"}, "notes_on_the_results": {"notes": ["Relaxing forms new Ge–Ge bonds of 2.42 Å in place of severed ones.", "It moves Ge atoms by up to 1.6 Å, so the values are of a face that has rearranged, and may no longer end as it was cut.", "Another cut of this face gives 0.87 J/m², as the mean of its two sides.", "The remaining notes are on the crystal's structure and ground state.", "Learned potentials relaxed some other structures of this formula and put them higher, and DFT didn't calculate them, so one may still be lower."]}, "run_times": {"this_property": ["The learned potential PET-OMat, first guess at the structure, which DFT may not use (16 atoms): 10 s on 4 vCPUs (AMD EPYC).", "The learned potential PET-OMat, screening and relaxations of candidate slabs, 3 runs (at most 112 atoms): from 51 s (1 face) to 4.1 min (16 faces) on 16 vCPUs, summing to 6.0 min.", "r²SCAN relaxation in a fixed cell, 5 runs (cell with vacuum): from 5.9 min (32 atoms, 35 k-points, 6 steps) to 27 min (64 atoms, 14 k-points, 5 steps) on 16 vCPUs (AMD EPYC), summing to 97 min.", "r²SCAN single point, 8 runs: from 70 s (16 atoms, 750 k-points) to 9.3 min (64 atoms, 32 k-points, cell with vacuum) on 16 vCPUs (AMD EPYC), summing to 38 min.", "Together these used 37 vCPU-hours.", "These runs were for 5 cuts of its faces together."]}}